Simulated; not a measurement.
{"film": "amorphous In–Zn oxide (In:Zn = 1:2)", "defect": "one added H", "method": "Plane-wave PAW DFT in VASP 6.6.1, with the potentials In_d, Ga_d_GW, Zn, O and H, at 450 eV, in a periodic amorphous cell of about 72 metal atoms, made self-consistent at the one k-point (¼, ¼, ¼). Each run begins with a rough one in PBEsol, which in a charged cell gives a BRMIX warning, as it starts from neutral atoms. Every run is a single point at a structure that r²SCAN relaxed in our DFT code, in a cell that a learned potential had quenched. A defect's structure is a minimum from a search about one site. It needn't be the lowest there, nor its charge the stable one. The cell has one defect for about 100 O, and a uniform background cancels any charge. Its O are matched to the perfect film's by the least movement, which also names any vacant site, and a distance from the defect is from the nearest of that site and its H. The O K edge is the absorption of X-rays by one O's 1s electron, in the dipole approximation, as the mean of three polarisations. The cell is made self-consistent, without spin, with a whole 1s electron or half of one taken from that O and from the cell, in the meta-GGA r²SCAN or LAK. With that density held, the empty levels are found at four special k-points. A line's energy is its level, plus the cost in total energy of the whole hole in the same functional, plus one constant for each method, which puts crystalline ZnO's highest peak at 537.6 eV, the median of seven published spectra, which span 1.1 eV. Lines are Gaussians, 1 eV wide at half height, and there are no vibrations or excitations of a second electron. Everything is for 528 to 548 eV. The edge is where the cross-section first reaches 0.25 Mb, the mean energy is weighted by it, and a peak is a maximum that stands out by 3% of the highest. An initial-state shift is the depth of r²SCAN's 1s level with no hole, less the mean in the perfect cell. For that, the levels of the half of the atoms that lie furthest from the defect are aligned with the perfect cell's. The O is the hydroxyl's, or at a vacancy the one within 4 Å whose level the vacancy changes most, up or down. It's compared with the O at the same site of the perfect film. A film's spectrum would be the mean over all its O. The initial-state shifts aren't corrected for the charged defect's periodic images or background. In, Ga and Zn count as bonded to O within 2.65, 2.35 and 2.5 Å, and to H within 2.45, 2.2 and 2.25, and H to O within 1.3.", "film's_making": "The film is modelled by 7 cubic, periodic and stoichiometric cells of 156 atoms, with no surface and no hydrogen of their own. A learned potential cooled each from a melt, at 10 K/ps from 1,900 to 700 K, at no pressure. 1 more of this film's cells was dropped for beginning to crystallise. r²SCAN relaxed the cells to zero pressure, though a cube keeps a shear stress of about 1 GPa, and aged them: it put a vacancy (neutral, and +2) or a proton at each O, or a hydride beside each metal atom, relaxed, undid that and relaxed again, and kept any form that was over 0.04 eV lower with no O–O or metal–metal bond. A wider search can still find lower ones. A sputtered or ALD film isn't made so, and its structure may differ.", "known_errors": "At three sites in r²SCAN with a whole hole, a 3×3×3 mesh in place of the four k-points changed the cross-section by 1% on average, and moved the edge and peaks by at most 0.1 eV, though a faint peak can come or go. No larger cell was tried, and no second code has repeated a spectrum.", "lab_check": "Six measured peaks of crystalline β-Ga₂O₃, In₂O₃ and Mg(OH)₂ were compared with our nearest ones. On the scale that we had fixed beforehand, from the highest peaks of ZnO and MgO, r²SCAN's with a whole hole were 1.0 eV off on average, or 30% of the peaks' spacing, which misses our bar of 15%. That matched different peaks of MgO, so after seeing the spectra we set the scale here on ZnO alone. On it the miss is 0.5 eV (15%) with a whole hole in either functional, which is no fresh test. Half a hole does as well on the oxides, but gives no separate first peak in the hydroxide. The heights weren't checked, and we found no measured spectrum of a film like these or of a defect.", "series": "O K edges: added H atoms in amorphous In–Zn oxide (In:Zn = 1:2)", "cell": {"name": "cell 3, site 138", "atoms_with_no_defect": "In24 Zn48 O84", "side_Å": 12.44, "film's_density_g/cm³": 6.17}, "charge": "+1", "hydrogen_is": "a hydroxyl", "atoms_within_4_Å_of_the_defect_or_described_below,_by_their_numbers_in_this_cell,_xyz_in_Å": "H 156: 0.00 0.00 0.00; O 151: 0.30 0.28 -0.88; O 149: -0.87 -1.74 1.12; Zn 65: 0.37 -1.29 -2.05; Zn 42: -2.32 -1.09 -0.02; Zn 35: -0.63 1.80 -1.81; Zn 27: 2.11 1.16 -1.15; Zn 43: 0.36 -1.23 2.56; O 102: 1.35 -2.47 -0.69; O 127: -1.77 -1.16 -1.99; O 81: 1.89 2.15 0.53; Zn 25: 2.58 -1.42 0.41; Zn 29: 1.72 1.21 2.24; O 138: -1.38 2.77 -0.26; O 86: 2.16 -0.66 2.22; O 101: -0.14 1.88 2.62; O 78: -2.96 0.14 1.43; Zn 61: 0.26 3.21 0.91; Zn 40: -0.08 -3.42 0.38; O 141: 3.52 -0.14 -0.77; O 84: 1.21 2.22 -2.59; O 100: 2.05 -0.70 -3.35", "O": "atom 151", "is": "a hydroxyl's O", "neighbours_(and_how_many_O_each_metal_has)": "Zn at 1.96 Å (5 O), Zn at 2.02 Å (4 O), Zn at 2.03 Å (4 O); H at 0.968 Å", "from_the_defect_Å": 0.97, "in_the_perfect_film": "Zn at 1.93 Å (5 O), Zn at 1.97 Å (4 O), Zn at 1.98 Å (4 O), Zn at 1.98 Å (4 O)", "moved_from_there_Å": 0.14, "initial-state_shift_in_r²SCAN_eV": 0.99, "of_which_the_change_from_the_perfect_film_eV": 1.19, "absorption_in_the_perfect_film": {"cross-section_in_Mb_at_every_0.5_eV_from_528_eV": {"r²SCAN, whole hole": "0.00 0.00 0.00 0.00 0.00 0.02 0.05 0.12 0.23 0.36 0.52 0.72 0.94 0.96 0.89 0.84 0.83 0.84 0.95 0.90 0.69 0.51 0.44 0.44 0.46 0.46 0.44 0.45 0.55 0.62 0.58 0.56 0.61 0.62 0.54 0.46 0.44 0.47 0.45 0.38 0.34", "r²SCAN, half a hole": "0.00 0.00 0.00 0.01 0.02 0.05 0.10 0.18 0.26 0.35 0.47 0.69 0.85 0.93 0.93 0.91 0.93 1.03 1.13 1.04 0.82 0.65 0.58 0.57 0.55 0.51 0.51 0.59 0.70 0.70 0.65 0.69 0.75 0.72 0.60 0.55 0.60 0.60 0.51 0.43 0.42", "LAK, whole hole": "0.00 0.00 0.00 0.00 0.01 0.02 0.06 0.13 0.24 0.38 0.55 0.76 0.93 0.90 0.84 0.82 0.80 0.81 0.91 0.84 0.64 0.48 0.42 0.42 0.44 0.45 0.42 0.43 0.52 0.60 0.57 0.55 0.60 0.60 0.53 0.45 0.44 0.46 0.43 0.36 0.33"}, "peaks_in_eV_(and_Mb)": {"r²SCAN, whole hole": "534.3 (0.98), 537.1 (0.96), 542.5 (0.62), 544.3 (0.63), 546.6 (0.47)", "r²SCAN, half a hole": "537.0 (1.13), 542.2 (0.72), 544.1 (0.76), 546.2 (0.61)", "LAK, whole hole": "534.1 (0.94), 537.1 (0.92), 540.3 (0.45), 542.5 (0.60), 544.3 (0.61)"}, "edge_eV": {"r²SCAN, whole hole": 532.09, "r²SCAN, half a hole": 531.92, "LAK, whole hole": 532.02}, "mean_energy_eV": {"r²SCAN, whole hole": 539.16, "r²SCAN, half a hole": 539.37, "LAK, whole hole": 539.11}}, "absorption_with_the_defect": {"cross-section_in_Mb_at_every_0.5_eV_from_528_eV": {"r²SCAN, whole hole": "0.00 0.00 0.00 0.00 0.00 0.00 0.00 0.00 0.01 0.03 0.09 0.19 0.36 0.59 0.81 0.99 1.10 1.04 0.95 0.98 1.11 1.18 1.11 0.88 0.63 0.46 0.42 0.45 0.53 0.58 0.58 0.58 0.61 0.61 0.53 0.48 0.51 0.51 0.46 0.44 0.44", "r²SCAN, half a hole": "0.00 0.00 0.00 0.00 0.00 0.00 0.00 0.00 0.02 0.04 0.08 0.15 0.22 0.32 0.48 0.68 0.82 0.87 0.87 0.96 1.14 1.30 1.36 1.20 0.90 0.66 0.57 0.58 0.63 0.68 0.72 0.77 0.81 0.75 0.64 0.65 0.68 0.61 0.53 0.53 0.56", "LAK, whole hole": "0.00 0.00 0.00 0.00 0.00 0.00 0.00 0.00 0.01 0.04 0.11 0.23 0.42 0.64 0.84 0.98 1.06 1.00 0.92 0.95 1.05 1.09 1.05 0.89 0.66 0.47 0.40 0.41 0.48 0.56 0.57 0.55 0.57 0.59 0.54 0.47 0.49 0.52 0.48 0.44 0.42"}, "peaks_in_eV_(and_Mb)": {"r²SCAN, whole hole": "536.1 (1.10), 538.6 (1.18), 544.2 (0.62), 546.2 (0.52)", "r²SCAN, half a hole": "538.9 (1.36), 544.0 (0.81), 545.9 (0.68)", "LAK, whole hole": "536.0 (1.07), 538.6 (1.09), 544.5 (0.59), 546.4 (0.52)"}, "edge_eV": {"r²SCAN, whole hole": 533.69, "r²SCAN, half a hole": 534.15, "LAK, whole hole": 533.57}, "mean_energy_eV": {"r²SCAN, whole hole": 539.9, "r²SCAN, half a hole": 540.61, "LAK, whole hole": 539.84}}, "change_from_the_perfect_film_eV": {"edge": {"r²SCAN, whole hole": 1.6, "r²SCAN, half a hole": 2.23, "LAK, whole hole": 1.55}, "mean energy": {"r²SCAN, whole hole": 0.75, "r²SCAN, half a hole": 1.23, "LAK, whole hole": 0.74}}, "run_times": ["r²SCAN ground state, with core levels and field gradients, in VASP, 2 runs (156 to 157 atoms): 591 to 632 s each on 16 vCPUs (AMD EPYC).", "r²SCAN single point with a core hole, and its absorption at that density, in VASP, 2 runs (156 to 157 atoms): 1,528 to 1,727 s each on 16 vCPUs (Intel Xeon).", "r²SCAN single point with half a core hole, and its absorption at that density, in VASP, 2 runs (156 to 157 atoms): 1,245 to 1,733 s each on 16 vCPUs (Intel Xeon).", "LAK single point with a core hole, and its absorption at that density, in VASP, 2 runs (156 to 157 atoms): 949 to 1,832 s each on 16 vCPUs (AMD EPYC).", "LAK ground state, with core levels and field gradients, in VASP, 2 runs (156 to 157 atoms): 844 to 1,459 s each on 16 vCPUs (Intel Xeon)."]}